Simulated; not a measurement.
{"formula": "AuAlS2", "space_group": "Cc", "property": "refractive index and optical absorption", "method": {"name": "r²SCAN by independent particles, moved to HSE06's gap, without excitons, local fields, phonons or spin–orbit coupling", "program": "dft", "known_error": "In our tests on 54 crystals with direct gaps over 1.2 eV, it missed the refractive index measured below the gap by 3% on average, while Abbe numbers were about a quarter too high, and absorption near the edge was often only half the measured."}, "notes": ["If p, d or f levels of Au form a band edge, spin–orbit coupling mixes them, which can shrink the spread between polarisations.", "The onsets share the error of HSE06's gap. In our tests on 150 semiconductors to which it gave 1 to 4 eV, HSE06 missed the measured gap by 0.3 eV on average, and was up to about 1 eV too narrow in ionic ones.", "The remaining notes are on the crystal's structure and ground state.", "The gap in r²SCAN is typically 20 to 30% too narrow, by our tests.", "With spin–orbit coupling a gap in r²SCAN is usually too narrow, so it needn't be nearer the real one than the gap without."], "caution": "Some of these results are doubtful; see the notes after them.", "values": {"refractive_index_at_long_wavelengths": 2.47, "electronic_permittivity": 6.12, "refractive_index_at_589_nm": 2.63, "refractive_index_at_589_nm_by_polarisation": {"along b": 2.58, "at 6° from c": 2.64, "nearly perpendicular to the bc plane": 2.68}, "birefringence_at_long_wavelengths": 0.103, "birefringence_at_589_nm": 0.102, "abbe_number": null, "onset_of_direct_absorption_at_1_per_μm_eV": 3.0, "onset_above_band_gap_eV": 0.9, "onset_of_direct_absorption_at_10_per_μm_eV": 3.46, "direct_absorption_at_589_nm_per_μm": 0, "efficiency_of_an_ideal_solar_cell_0.5_μm_thick_by_direct_absorption_percent": 2.9}, "structure": {"cell": {"a": 8.573, "b": 8.723, "c": 6.221, "beta": 131.4}, "sites": [["Au", "4a", 0, 0.0078, 0], ["Al", "4a", 0.0993, 0.3806, 0.4809], ["S", "4a", 0.1665, 0.3824, 0.1833], ["S", "4a", 0.265, 0.171, 0.7728]], "relaxed_in": "r²SCAN", "starting_structure": "a calculated one from the Alexandria database"}, "ground_state": {"method": "r²SCAN", "program": "dft", "energy_above_hull_meV_per_atom": 70, "magnetic_order": "none"}, "notes_on_the_results": {"notes": ["Every transition is moved up by 0.51 eV, which makes the least direct gap 3.00 eV, as in HSE06. The band gap in HSE06 is 2.10 eV, and without phonons nothing is absorbed between the two.", "The transition across r²SCAN's least direct gap, at Γ, is allowed: its Kane energy 2|p|²/m is 3.58 eV, as a mean over polarisations.", "Some polarisation reaches 1 per μm at 3.00 eV, and at 3.46 eV all of them do, a spread of 0.47 eV. The first polarisation lies along c and the last nearly perpendicular to the bc plane, 83° apart.", "Up to 10 eV, the mean ε₂, smoothed by 0.1 eV, has a peak of 10 at 5.8 eV.", "The mean index rises by 0.1411 from 656 to 486 nm, for an Abbe number of 11.6, which doesn't count, since with phonons the crystal would absorb some of that light across its indirect gap.", "Sunlight (AM1.5G) offers 12.5 mA/cm² above the band gap of 2.10 eV, of which a film 500 nm thick on a mirror, with no reflection at its front, absorbs 1.8 by direct transitions. With only the radiative loss of a perfect absorber with that gap, a film's efficiency would be 2.9%. With so indirect a gap a real film also absorbs with a phonon's help, as silicon does, and could be far more efficient.", "Spin–orbit coupling, which is left out, narrows the least direct gap by 0.23 eV, and may move the onsets by as much.", "The remaining notes are on the crystal's structure and ground state.", "The crystal lies 70 meV per atom above another structure of this formula, one from OQMD in space group R-3m."]}, "run_times": {"this_property": ["HSE06 single point with band energies (8 atoms, 60 k-points, bands at 2 k-points): 16 s on 16 vCPUs (Intel Xeon).", "r²SCAN single point with independent-particle optics (8 atoms, 5×5×5 k-mesh, 68 bands, k·p interpolation between the k-points): 48 s on 4 vCPUs (Intel Xeon).", "r²SCAN single point with independent-particle optics (8 atoms, 5×5×5 k-mesh, 1 k-point for the optics, 14 empty bands): 18 s on 4 vCPUs (Intel Xeon).", "Together these used 8.7 vCPU-minutes."]}}